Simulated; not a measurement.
{"formula": "Ag2In2GeSe6", "space_group": "Cc", "property": "relaxed structure and ground state", "method": {"name": "vdW-DF2", "program": "VASP 6.6.1", "in_general": "The crystal is relaxed with density functional theory in VASP, a plane-wave PAW code, using vdW-DF2, a nonlocal van der Waals functional, with spin. DFT starts from a learned potential's guess (PET-MAD or PET-OMat) where that lies near the starting structure, and from the starting structure too where the guess goes far. A few collinear magnetic orders are tried wherever a moment survives, and the relaxation keeps the starting symmetry unless such an order lowers it. All this is at 0 K, for perfectly ordered crystals, without zero-point energy, spin–orbit coupling or a Hubbard U. VASP gives the energies, forces and stresses, and our own optimiser moves the atoms and the cell, with the stress corrected for the finite cutoff."}, "values": {"volume_Å3_per_atom": 30.39, "density_g_per_cm3": 4.93, "formation_energy_eV_per_atom": -0.359, "band_gap_eV": 0.18, "least_direct_gap_eV": 0.18, "magnetic_order": "none"}, "structure": {"cell": {"a": 13.413, "b": 7.909, "c": 13.376, "beta": 109.52}, "sites": [["Ag", "4a", 0, 0.0923, 0], ["Ag", "4a", 0.2012, 0.3015, 0.6582], ["In", "4a", 0.0188, 0.4074, 0.3067], ["In", "4a", 0.3382, 0.0638, 0.0031], ["Ge", "4a", 0.2728, 0.2324, 0.2483], ["Se", "4a", 0.0099, 0.2608, 0.4888], ["Se", "4a", 0.196, 0.0118, 0.8043], ["Se", "4a", 0.1988, 0.2631, 0.0567], ["Se", "4a", 0.2242, 0.4819, 0.3302], ["Se", "4a", 0.3917, 0.2288, 0.6187], ["Se", "4a", 0.464, 0.2447, 0.2961]], "relaxed_in": "vdW-DF2", "starting_structure": "a measured one from the Crystallography Open Database", "before_relaxation": {"space_group": "Cc", "cell": {"a": 12.692, "b": 7.492, "c": 12.644, "beta": 109.5}, "sites": [["Ag", "4a", 0, 0.089, 0], ["Ag", "4a", 0.2027, 0.2947, 0.6597], ["In", "4a", 0.0205, 0.408, 0.3071], ["In", "4a", 0.3399, 0.0632, 0.0055], ["Ge", "4a", 0.2725, 0.2355, 0.2483], ["Se", "4a", 0.0091, 0.2639, 0.4894], ["Se", "4a", 0.1941, 0.0089, 0.8058], ["Se", "4a", 0.1966, 0.2661, 0.0553], ["Se", "4a", 0.2254, 0.4864, 0.3328], ["Se", "4a", 0.3925, 0.23, 0.62], ["Se", "4a", 0.4647, 0.2465, 0.294]]}}, "measured": ["Measured at an unlisted temperature: a = 12.692 Å, b = 7.492 Å, c = 12.644 Å and β = 109.50° (Krykhovets et al., Journal of Alloys and Compounds, 1999; COD 1509808). The relaxed volume is 18.0% larger. In the measured cell, the relaxed fractional coordinates put every atom within 0.06 Å of its measured place."], "notes_on_the_results": {"notes": ["Relaxed Ag₂In₂GeSe₆: space group Cc, 22 atoms in the primitive cell, 30.39 Å³ per atom, 4.93 g/cm³", "Neighbours: Ag1 and Ag2 have 4 Se at 2.80 to 3.03 Å [AgSe₄, with angles of 84 to 124°]. In1 and In2 have 4 Se at 2.72 to 2.76 Å [InSe₄, with angles of 92 to 119°]. Ge has 4 Se (1 at 2.42, 2 at 2.43 and 1 at 2.45 Å) [GeSe₄ tetrahedron, angles 105 to 118°]. Se1 and Se5 have 2 In at 2.74 to 2.75 Å and 2 Ag at 2.80 to 2.86 Å. Se2, Se3, Se4 and Se6 have 1 Ge at 2.42 to 2.45 Å, 1 In at 2.72 to 2.76 Å and 1 Ag at 2.80 to 3.03 Å. The shortest Ag–Ge distance is 3.90 Å and In–Ge 3.90 Å.", "Formation energy: −0.359 eV per atom, from fcc Ag (space group Fm-3m), tetragonal In (space group I4/mmm), Ge (space group Fd-3m) and trigonal Se (space group P3_121).", "Magnetism: no moments survive from a start with parallel spins.", "Band gap (vdW-DF2): 0.18 eV, direct, at Γ."]}, "run_times": {"this_calculation": ["The learned potential PET-MAD, first guess at the structure, which DFT may not use (22 atoms): 12 s on 4 vCPUs (Intel Xeon).", "VASP, vdW-DF2 single point, 2 runs (22 atoms): 3.4 min (15 k-points, spin-polarised, light settings) and 5.0 min (32 k-points) on 32 vCPUs (AMD EPYC).", "The learned potential PET-OMat, finite-difference Hessian to precondition DFT's relaxation (22 atoms): 14 s on 4 vCPUs (AMD EPYC).", "VASP, vdW-DF2 relaxation (22 atoms, 18 k-points, 4 steps): 11 min on 32 vCPUs (AMD EPYC).", "VASP, vdW-DF2 single point with band energies (22 atoms, 32 k-points, bands at 82 k-points): 24 min on 32 vCPUs (AMD EPYC).", "Together these used 23 vCPU-hours."]}}